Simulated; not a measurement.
{"title": "Diffusion of Ag through ScAl, by Sc vacancies", "series": ["Ag in intermetallic compounds, on a host atom's site", "Guests in ScAl, on the Sc site"], "method": "Plane-wave PAW DFT in our DFT code, in a neutral periodic cell of the ideal crystal, of fixed size, at 0 K, with no zero-point energy or spin–orbit coupling. The learned potential PET-OMat-S 1.0 proposed starting structures, and gives none of the values. r²SCAN relaxed them with quicker settings: a 2×2×2 k-mesh, a smearing of 0.2 eV, coarser grids, larger cores for a host's late metals, and plane waves that fade out around 390 eV. r²SCAN's energies are single points at those structures, on a 5×5×5 mesh (interpolated from a coarser one) with that cutoff at 450 eV and a search for lower electronic and magnetic states, and are extrapolated from a smearing of 0.1 eV to none. PBEsol, RPBE and optB86b-vdW gave single points on the coarse mesh, with spin only where r²SCAN has moments and with those structures stretched to each one's own lattice, and take r²SCAN's correction for the mesh.", "search": "The potential found 10 forms and tried 57 paths between them. r²SCAN then made 14 relaxations, screened the saddles that could matter by single points, and made 10 climbing-image elastic bands, from bent starts. No saddle's vibrations were calculated. The search allows one vacancy, within 6.1 Å of the guest, and at most one host atom on a wrong site, so it leaves out clusters of vacancies. This is diffusion through the perfect lattice, while in a real film grain boundaries are often much faster.", "definitions": "The migration barrier is the highest saddle of the lowest path found on which the guest can travel without end, over the defect's lowest form. The pair has to travel as a whole, so the vacancy must also get round the guest, or leave it and come back. A binding energy is positive where the two attract. The activation energies are the highest saddle over the lone guest on its site, with and without the cost of making the vacancy, and hold at low temperature while few guests are paired. But where a vacancy costs less than the binding energy, most guests on these sites are paired in equilibrium, so the one with equilibrium vacancies counts from the pair, and equals the migration barrier. Clusters aren't allowed for. A guest that prefers another sort of site has to pay that difference too. A removed host atom goes to a reservoir at either of two limits. Each is where the host meets that pure element (hexagonal close-packed Sc; face-centred cubic Al) or, if that comes first, where the other element's vacancies cost nothing. Each method has its own limits, which are named as in r²SCAN. These are outer bounds, which ignore antisites, the host's other compounds and any that the guest would form. A relaxation volume is by how much the defect would swell a free crystal, and directions are on the conventional cell's three axes.", "known_errors": "Against measurements, the main method's activation energies with equilibrium vacancies, taken at a pure element's chemical potential or midway between the two and not at these records' narrower limits, were 51% off on average (2.25 eV, and at worst 101% too high, for Mo in MoSi₂) for 10 cases in TiC, ZrC, NbC, NiAl, MoSi₂, TiSi₂, CoSi₂ and TiN, and 9 were too high. That misses our mark for the values. The other functionals erred alike. The cell's size and the search's limits explain a part. The rest, which wasn't tested, is probably that real samples are off stoichiometry, and diffuse by clusters of defects or along boundaries. So diffusion in a real film may be many decades faster. The barrier wasn't checked apart from the other terms. In tests, a final mesh 1.6 times as dense moved 9 barriers by 0.01 eV on average (0.4% of their size, and 0.03 eV at most), and 21 vacancies' formation energies by 0.03 eV on average (1.4% of their size, and 0.13 eV at most). Cells of twice the size moved 14 barriers by 0.09 eV on average (3.0% of their size, and 0.39 eV at most), and 12 vacancies' formation energies by 0.07 eV on average (2.3% of their size, and 0.29 eV at most). VASP in our DFT code's place moved 7 barriers by 0.01 eV on average (0.3% of their size, and 0.02 eV at most), and 4 vacancies' formation energies by 0.01 eV on average (0.3% of their size, and 0.02 eV at most). The search can miss a lower path or form. Of 53 routes that a test searched again, twice as hard and with other potentials, 4 ended with a saddle or a resting form over 0.1 eV lower, and 2 with one that much higher, by up to 23% of the barrier. Binding energies are less sure in proportion. The denser mesh moved 7 of them by 0.03 eV on average (9% of their size, and 0.06 eV at most), and the larger cells moved 10 by 0.04 eV (10%, and 0.14 eV at most).", "doubts": ["Some of these results are doubtful; see the notes after them."], "host": {"name": "ScAl", "structure": "CsCl type", "space_group": "Pm-3m (221)", "r²SCAN lattice constants, Å": [3.371, 3.371, 3.371], "r²SCAN bulk modulus, GPa": 81, "supercell": "108 sites, at least 14.3 Å from their images", "formation energy, eV per atom": {"r²SCAN": -0.49, "PBEsol": -0.47, "RPBE": -0.43, "optB86b-vdW": -0.48}, "r²SCAN mean Bader charges, e": {"Sc": 1.28, "Al": -1.28}, "r²SCAN chemical potentials, in eV from the pure elements'": {"Sc-rich": {"Sc": 0.0, "Al": -0.98}, "Al-rich": {"Sc": -0.98, "Al": 0.0}}}, "values": {"migration barrier, eV": {"r²SCAN": 1.63, "PBEsol": 1.65, "RPBE": 1.37, "optB86b-vdW": 1.53}, "vacancy's formation energy, eV": {"against pure Sc": {"r²SCAN": 1.25, "PBEsol": 1.28, "RPBE": 1.04, "optB86b-vdW": 1.15}, "Sc-rich": {"r²SCAN": 1.25, "PBEsol": 1.28, "RPBE": 1.04, "optB86b-vdW": 1.15}, "Al-rich": {"r²SCAN": 0.26, "PBEsol": 0.35, "RPBE": 0.17, "optB86b-vdW": 0.2}}, "activation energy with equilibrium vacancies, eV": {"Sc-rich": {"r²SCAN": 2.78, "PBEsol": 2.84, "RPBE": 2.33, "optB86b-vdW": 2.6}, "Al-rich": {"r²SCAN": 1.79, "PBEsol": 1.91, "RPBE": 1.46, "optB86b-vdW": 1.64}}, "binding energy of the lowest pair, eV": {"r²SCAN": 0.1, "PBEsol": 0.09, "RPBE": 0.08, "optB86b-vdW": 0.08}, "activation energy at a fixed concentration of vacancies, eV": {"r²SCAN": 1.53, "PBEsol": 1.56, "RPBE": 1.29, "optB86b-vdW": 1.45}, "r²SCAN binding energy of a pair 5.84 Å apart, partly with the quicker settings, eV": -0.11, "the path's highest hop that moves the guest": {"in which": "an atom of Al moves 2.31 Å and an atom of Al moves 2.31 Å", "its top over the lowest pair, eV": {"r²SCAN": 1.58, "PBEsol": 1.51, "RPBE": 1.33, "optB86b-vdW": 1.45}}, "directions": "That barrier is for travel in all three dimensions.", "agreement": "r²SCAN, PBEsol, RPBE and optB86b-vdW put the migration barrier from 1.37 to 1.65 eV, a spread of 17% of r²SCAN's value."}, "rates": {"about": "Each is log₁₀ of a rate in s⁻¹, as ν exp(−E/kT) with that functional's energy. ν is 3.3 THz, the frequency in a sine-shaped well of the limiting hop's r²SCAN height, length and mass. That leaves out the entropy and the number of equivalent hops, which can add two or more decades, and an error of 0.1 eV is 0.75 decades at 400 °C.", "one pair's passages over the highest saddle": {"100 °C": {"r²SCAN": -9.5, "PBEsol": -9.7, "RPBE": -6.0, "optB86b-vdW": -8.1}, "400 °C": {"r²SCAN": 0.3, "PBEsol": 0.2, "RPBE": 2.3, "optB86b-vdW": 1.1}, "800 °C": {"r²SCAN": 4.9, "PBEsol": 4.8, "RPBE": 6.1, "optB86b-vdW": 5.3}}}, "the lowest form, in r²SCAN": {"form": "The guest is on a site of Sc, 0.01 Å from its centre. Empty site: Sc (3.4 Å from the guest).", "guest's nearest atoms' distances, Å": {"Al": [2.77, 2.77, 2.77, 2.77, 2.78, 2.78, 2.78, 2.78], "Sc": [3.28, 3.28, 3.29, 3.29, 3.41]}, "guest's Bader charge, e": -1.24, "guest's Bader volume, Å³": 23.3, "guest's moment, μB": 0.0, "relaxation volume, Å³": -15.3, "atoms around the guest (x y z from it, Å)": "Al -1.59 1.58 -1.62; Al 1.59 1.58 -1.63; Al -1.59 -1.59 -1.62; Al 1.59 -1.59 -1.62; Al 1.46 1.45 1.87; Al -1.46 1.45 1.87; Al 1.46 -1.46 1.86; Al -1.46 -1.46 1.86; Sc 0.00 3.28 0.09; Sc 3.28 0.00 0.09; Sc -3.29 0.00 0.09; Sc 0.00 -3.29 0.09; Sc 0.00 -0.01 -3.41"}, "the highest saddle, in r²SCAN": {"on a hop in which": "an atom of Sc moves 3.64 Å", "that atom's nearest atoms' distances, Å": {"Al": [2.71, 2.72, 2.74, 2.75]}, "guest's nearest atoms' distances, Å": {"Al": [2.71, 2.77, 2.85, 2.86, 2.88, 2.89, 2.94, 2.95], "Sc": [2.94, 3.25, 3.26, 3.41, 3.41]}, "guest's Bader charge, e": -1.08, "guest's Bader volume, Å³": 23.2, "guest's moment, μB": 0.0, "relaxation volume, Å³": -5.6, "atoms around the guest (x y z from it, Å)": "Al 1.37 1.90 1.37; Al -1.60 -1.59 -1.61; Al 1.80 -1.45 -1.68; Al -1.68 -1.44 1.81; Al -1.56 1.93 1.47; Al 1.47 1.93 -1.56; Al 1.94 -1.06 1.94; Sc 0.18 -2.93 0.19; Al -1.57 1.95 -1.57; Sc -3.25 0.19 -0.02; Sc -0.02 0.19 -3.25; Sc 3.38 0.38 -0.06; Sc -0.06 0.38 3.39"}, "path": {"about": "Energies here are r²SCAN's with the quicker settings, over form A, which is the lowest with the final ones. These hops can be repeated without end, and each round advances the guest by 2.38 Å along [1 1 0] on average.", "forms": {"A": {"energy, eV": 0.0, "form": "The guest is on a site of Sc, 0.01 Å from its centre. Empty site: Sc (3.4 Å from the guest)."}, "B": {"energy, eV": 0.21, "form": "The guest is on a site of Sc, 0.08 Å from its centre. Empty site: Sc (5.8 Å from the guest)."}, "C": {"energy, eV": 0.4, "form": "The guest is on a site of Sc, 0.19 Å from its centre. Empty site: Sc (4.6 Å from the guest)."}, "D": {"energy, eV": 0.73, "form": "The guest is on a site of Al, 0.58 Å from its centre. Empty or shared site: Sc (2.3 Å from the guest). An atom of Al (2.9 Å from the guest) stands on a site of Sc."}}, "hops": [{"from": "B", "to": "C", "in which": "an atom of Sc moves 3.64 Å", "top, eV": 1.57}, {"from": "C", "to": "D", "in which": "an atom of Al moves 2.32 Å and the guest moves 2.19 Å", "top, eV": 1.15}, {"from": "D", "to": "D", "in which": "an atom of Al moves 2.31 Å and an atom of Al moves 2.31 Å", "top, eV": 1.53}, {"from": "D", "to": "C", "in which": "an atom of Al moves 2.32 Å and the guest moves 2.19 Å", "top, eV": 1.15}, {"from": "C", "to": "B", "in which": "an atom of Sc moves 3.64 Å", "top, eV": 1.57}]}, "notes_on_the_results": {"doubts": ["With the highest saddle the whole cell distorts (its far half by 0.16 Å), so that energy may depend much on the cell's size.", "A host atom's hop limits the path, and atoms can take wrong sites well under its top. Cycles with two host atoms on wrong sites weren't tried, so the barrier is an upper bound."]}, "run_times": ["r²SCAN relaxation of the perfect supercell, in our DFT code (108 atoms): 83 s on 16 vCPUs (AMD EPYC).", "r²SCAN single points at the full cutoff, on the fine mesh with a search for lower electronic states, and on the coarse mesh, in our DFT code, 7 runs (107 to 108 atoms): 31 to 46 s each on one H100.", "single points in PBEsol, RPBE, optB86b-vdW, in our DFT code, 4 runs (107 to 108 atoms): 9 to 47 s each on one H100.", "relaxations of a reference crystal or molecule in each functional, in our DFT code, 8 runs (1 to 2 atoms): 5 to 20 s each on 8 vCPUs (AMD EPYC, Intel Xeon).", "a search for forms and paths with the learned potential PET-OMat-S 1.0, which only proposes structures (107 atoms): 786 s on 8 vCPUs (AMD EPYC).", "a stretch of the search for the lowest path, which is many r²SCAN relaxations and elastic bands, in our DFT code (107 atoms): 251 s on one H100.", "a search for single sites' forms with the learned potential PET-OMat-S 1.0, which only proposes structures, 2 runs (107 to 108 atoms): 32 to 115 s each on 4 vCPUs (Intel Xeon).", "r²SCAN relaxations of one site, in our DFT code, 2 runs (107 to 108 atoms): 159 to 184 s each on 8 vCPUs (AMD EPYC, Intel Xeon Platinum 8259CL)."]}